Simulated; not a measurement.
{"formula": "Ba2PuPoO6", "space_group": "C2/m", "property": "effective masses", "method": {"name": "r²SCAN without spin–orbit coupling or phonons, as the bare bands' conductivity masses, averaged over each edge's carriers at 300 K", "program": "The DFT code and BoltzTraP2 26.3.1", "known_error": "We have no test on magnets or on bands as narrow as its electrons', whose masses depend strongly on the functional, and whose real carriers often hop as small polarons."}, "notes": ["A carrier's mass is the harmonic mean over directions.", "The distance to the next band is the least at one k-point, among the states within 0.1 eV of the edge.", "A density-of-states mass is that of one band with both spins which would hold as many carriers.", "The moments are held in their order, which a real crystal may have lost at 300 K. Another order, even of nearly the same energy, can halve or double a heavy mass.", "In reality an actinide's 5f bands are much changed by spin–orbit coupling and by correlation, which are left out, so the figures for any edge that is made of them are only a rough guide.", "Coordinates of k are in the reciprocal axes of the conventional cell.", "The remaining notes are on the crystal's structure and ground state.", "Nearly all the compounds of Po from which the hull is built are copies of like elements' compounds, so a missing competing phase is likelier than usual.", "A partly filled 5f shell has several states in r²SCAN, and a calculation can end in one that is up to 0.1 eV per atom above the lowest, with another gap and another ranking of the magnetic orders. An order of the 5f electrons can distort a crystal far more here than it really does: in our tests it strained a cubic one by 3.5%.", "r²SCAN puts the filled 5f levels of plutonium too high and the empty ones too low, so the real gap may be much wider than r²SCAN's, as it was by 1.5 to 2 eV in our tests of three dioxides.", "With spin–orbit coupling a gap in r²SCAN is usually too narrow, so it needn't be nearer the real one than the gap without.", "r²SCAN can choose the wrong magnetic order, or give one to a crystal that really has none."], "caution": "Some of these results are doubtful; see the notes after them.", "values": {"electron_mass_mₑ": 3.1, "electron_masses_by_direction_mₑ": {"at 14° from the normal to the bc plane": 1.7, "at 14° from c": 5.2, "along b": 5.5}, "electron_density_of_states_mass_mₑ": 2.3, "effective_density_of_conduction_states_at_300_K_per_cm3": 8.5e+19, "conduction_bottom_at": "zone-boundary point k = (1, 0, 0)", "distance_to_the_next_conduction_band_of_its_spin_eV": 0.25, "distance_to_the_conduction_bottom_of_the_other_spin_eV": 1.1, "hole_mass_mₑ": 2.2, "hole_masses_by_direction_mₑ": {"at 10° from the normal to the bc plane": 1.2, "at 10° from c": 3.7, "along b": 3.7}, "hole_density_of_states_mass_mₑ": 1.4, "effective_density_of_valence_states_at_300_K_per_cm3": 4.4e+19, "valence_top_at": "zone-boundary point k = (0, 0, 0.5)", "distance_to_the_next_valence_band_of_its_spin_eV": 0.33, "distance_to_the_valence_top_of_the_other_spin_eV": 0.71}, "structure": {"cell": {"a": 10.713, "b": 6.182, "c": 6.256, "beta": 125.37}, "sites": [["Ba", "4i", 0.2482, 0, 0.7385], ["Pu", "2a", 0, 0, 0], ["Po", "2d", 0, 0.5, 0.5], ["O", "4i", 0.2487, 0, 0.171], ["O", "8j", 0.0446, 0.2483, 0.2949]], "relaxed_in": "r²SCAN", "starting_structure": "a calculated one, made by putting other elements into a structure from the Materials Project or the Crystallography Open Database, with its cell estimated from like compounds, by learned potentials and a fit to DFT's volumes"}, "ground_state": {"method": "r²SCAN", "program": "dft", "energy_above_hull_meV_per_atom": 0, "magnetic_order": "ferromagnetic", "kind_of_order_is_decided_in_this_method": false}, "notes_on_the_results": {"notes": ["HSE06 puts the valence top in the other spin, so the holes' masses may differ from these.", "The gap of these bands, 0.83 eV, is well under HSE06's, 2.52, so their edges may be other states than the real ones, or have other shapes.", "The remaining notes are on the crystal's structure and ground state.", "The crystal's relaxation began in space group R-3 with 10 atoms in the primitive cell, and didn't keep that symmetry.", "The ground state's moments on plutonium are the spins alone, without the orbital moments that spin–orbit coupling brings. The real moments on plutonium, and their order, may be quite different, or they may vanish.", "The magnetic order is undecided, since the lowest states are too close to rank with confidence.", "The gap depends on the order: in r²SCAN and on the same k-points, another state, with opposed spins and no net moment, has a gap that is 0.10 eV wider."]}, "run_times": {"this_property": ["r²SCAN single point with band energies, 5 runs (10 atoms, 6×6×6 k-mesh, spin-polarised): from 37 s (bands at 266 k-points) to 2.1 min (bands at 172 k-points) on 16 vCPUs, summing to 6.3 min.", "BoltzTraP2, band interpolation and Boltzmann transport (10 atoms, 5 bands, 692 irreducible k-points): 13 s on 4 vCPUs (AMD EPYC).", "Together these used 1.7 vCPU-hours."]}}